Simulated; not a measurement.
{"formula": "YMg4Rh2", "space_group": "P4_2/mnm", "property": "electric field gradients and quadrupole couplings", "method": {"name": "r²SCAN", "program": "dft", "known_error": "In our tests on 74 crystals, 83 quadrupole couplings of various elements lay typically 10% from the measured ones, and within 25% four times in five, though small ones can be far off."}, "notes": ["The gradients are for atoms at rest. Vzz is the tensor's principal value of largest size. A coupling is the size of eQVzz/h, for the isotope's tabulated quadrupole moment Q (Stone, IAEA, INDC(NDS)-0833, 2021)."], "caution": "Some of these results are doubtful; see the notes after them.", "structure": {"cell": {"a": 7.885, "c": 4.414}, "sites": [["Y", "2a", 0, 0, 0], ["Mg", "8i", 0.1654, 0.5863, 0], ["Rh", "4f", 0.2609, 0.2609, 0]], "relaxed_in": "r²SCAN", "starting_structure": "a calculated one from the Alexandria database"}, "values": {"sites": {"Y": {"Vzz_1e21_V_per_m2": -5.08, "asymmetry": 0.76}, "Mg": {"Vzz_1e21_V_per_m2": 1.49, "asymmetry": 0.28, "Vzz_axis": "at right angles to c", "isotope": "25Mg", "quadrupole_coupling_size_MHz": 7.17, "highest_NQR_line_MHz": 2.12}, "Rh": {"Vzz_1e21_V_per_m2": -4.48, "asymmetry": 0.81}}}, "ground_state": {"method": "r²SCAN", "program": "dft", "energy_above_hull_meV_per_atom": 88, "magnetic_order": "none"}, "notes_on_the_results": {"notes": ["At Y and Rh, a coarser mesh of k-points may change the gradient by up to a quarter, or by 0.04 × 10²¹ V/m² where it is small.", "Where the asymmetry is near 1, Vzz's sign and axis say little."]}, "run_times": {"this_property": ["r²SCAN single point with electric field gradients (14 atoms, 640 k-points): 13 s on 16 vCPUs (AMD EPYC).", "r²SCAN single point with electric field gradients (14 atoms, 350 k-points): 24 s on 4 vCPUs (Intel Xeon).", "Together these used 5.1 vCPU-minutes."]}}